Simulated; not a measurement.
{"formula": "Ce2TaMoN6", "space_group": "P2_1/c", "property": "orbital make-up of the electronic states", "method": {"name": "r²SCAN, with Löwdin's projections of the states", "program": "our DFT code", "known_error": "In our tests on 61 crystals, our DFT code and VASP agreed within 0.05 eV on a centre and 1 point on a share nine times in ten, but another choice of orbitals often changes a share by 10 to 60% of itself, and typically moves a centre by 0.1 eV, or by 0.3 for an early metal's d and 0.7 for a metal's p."}, "notes": ["Our DFT code projects the states on free atoms' orbitals, made orthogonal by Löwdin's method, and our own script averages over energy, so counts and shares are approximate.", "A shell's centre is the mean energy of the middle 80% of its filled states, over all its element's atoms, and its marks are the means around their 10% and 90% points. Its count includes its share of the bonds, so a formally empty shell has one too.", "What a shell has below the lowest energy that is counted, as in the 2s bands of N, O and F, is left out, so its count can be short.", "Energies are from the Fermi level, and states are counted down to −12 eV. A shell may have gaps between its marks, so its centre is a mean and needn't be a level. Weight in a distant band can pull a mark far out, and the centre too.", "Densities of states are of both spins, and are converged to about 5%, except beside narrow peaks and in dips. Those at the Fermi level are averaged over about 0.1 eV, so beside a steep edge they take in its tail.", "The rest of the states lies in shells that aren't named, such as most elements' outer s, or in no orbital, as between the atoms. Most metals' empty p shells aren't projected on, so their neighbours' counts and shares take in part of that weight.", "The d shell of Ce is wide enough to take in part of the neighbours' states, so its weight in the filled states and at the Fermi level can be too high.", "These states are calculated without spin–orbit coupling, which would split Ce 4f and Ta 5d.", "The remaining notes are on the crystal's structure and ground state.", "r²SCAN leaves the 4f electron of trivalent Ce at the Fermi level, which can make an insulator a metal. A partly filled 4f shell has several states in r²SCAN, and a calculation can end in one that is up to 0.1 eV per atom above the lowest."], "values": {"filled_shells": {"Ce 5d": {"electrons_per_atom": 1.5, "centre_eV": -4.09, "lower_mark_eV": -5.9, "upper_mark_eV": -2.0}, "Ce 4f": {"electrons_per_atom": 1.0, "centre_eV": -1.95, "lower_mark_eV": -4.0, "upper_mark_eV": -0.1}, "Ta 5d": {"electrons_per_atom": 2.6, "centre_eV": -4.47, "lower_mark_eV": -6.1, "upper_mark_eV": -1.8}, "Mo 4d": {"electrons_per_atom": 3.7, "centre_eV": -4.76, "lower_mark_eV": -6.3, "upper_mark_eV": -1.5}, "N 2p": {"electrons_per_atom": 3.9, "centre_eV": -3.61, "lower_mark_eV": -5.9, "upper_mark_eV": -1.6}}, "states_at_the_fermi_level_per_eV_per_atom": 0.4, "mean_states_per_eV_per_atom_in_ranges_from_the_fermi_level": {"−1.5 to 0 eV": 0.21, "−0.3 to 0 eV": 0.24, "0 to 0.3 eV": 1.03, "0 to 1.5 eV": 2.0}, "shares_at_the_fermi_level_percent": {"Ce 4f": 57, "Mo 4d": 20, "N 2p": 11, "Ta 5d": 7, "Ce 5d": 3, "the rest": 1}, "states_at_the_fermi_level_per_eV_per_atom_of_its_element": {"Ce 5d": 0.053, "Ce 4f": 1.15, "Ta 5d": 0.28, "Mo 4d": 0.82, "N 2p": 0.075}}, "structure": {"cell": {"a": 5.544, "b": 5.653, "c": 9.638, "beta": 125.05}, "sites": [["Ce", "4e", 0.2559, 0.05, 0.75], ["Ta", "2a", 0, 0, 0], ["Mo", "2d", 0.5, 0, 0.5], ["N", "4e", 0.1632, 0.0239, 0.2526], ["N", "4e", 0.247, 0.6958, 0.0462], ["N", "4e", 0.3519, 0.2011, 0.0472]], "relaxed_in": "r²SCAN", "starting_structure": "a calculated one from the Alexandria database"}, "ground_state": {"method": "r²SCAN", "program": "our DFT code", "energy_above_hull_meV_per_atom": 24, "magnetic_order": "none"}, "notes_on_the_results": {"notes": ["Within 1.5 eV of the Fermi level the density of states, per eV and atom and averaged over about 0.1 eV, is highest (4.76) at +0.55 eV. It stays above half of that from +0.28 to +0.83 eV. Unaveraged, it is under 0.002, as in a gap or a very light band, from about −0.93 to −0.68 eV."]}, "run_times": {"this_property": ["Our DFT code, r²SCAN single point with density of states (20 atoms, 245 k-points, 1,296-point k-mesh for the density of states): 1.7 min on 16 vCPUs (Intel Xeon)."]}}